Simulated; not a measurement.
{"formula": "CePt2", "space_group": "Fd-3m", "property": "Bader charges", "method": {"name": "r²SCAN, with Bader's analysis of the density", "program": "our DFT code", "known_error": "In our tests on over 100 crystals, our DFT code's and VASP's mean charges of an element differed by 0.01 e in the median, and by about 0.3 e at most, in perchlorates, where our DFT code's match a calculation with all the electrons."}, "notes": ["A Bader charge is not an oxidation state: in a salt it's usually smaller, and in an alloy it also counts how the atoms share the space.", "Our own script averages the atoms' charges, and gives any maximum of the density on a bond between two like atoms of a non-metal or metalloid to those atoms.", "Electrons between the atoms, as in an electride, count as an atom's unless the density has a maximum there.", "The values leave out spin–orbit coupling.", "The remaining notes are on the crystal's structure and ground state.", "r²SCAN leaves the 4f electron of trivalent Ce at the Fermi level, which can make an insulator a metal. A partly filled 4f shell has several states in r²SCAN, and a calculation can end in one that is up to 0.1 eV per atom above the lowest.", "r²SCAN can give a metal moments that are too large, or that the real one lacks, and can choose the wrong order."], "caution": "The crystal's structure or ground state is in some doubt; see the notes after the results.", "values": {"mean_charges_e": {"Ce": 1.5, "Pt": -0.75}, "mean_basin_volumes_Å3": {"Ce": 18.9, "Pt": 19.8}}, "structure": {"origin_choice": 2, "cell": {"a": 7.761}, "sites": [["Ce", "8a", 0.125, 0.125, 0.125], ["Pt", "16d", 0.5, 0.5, 0.5]], "relaxed_in": "r²SCAN", "starting_structure": "a calculated one from the Materials Project"}, "ground_state": {"method": "r²SCAN", "program": "our DFT code", "energy_above_hull_meV_per_atom": 0, "magnetic_order": "ferromagnetic"}, "notes_on_the_results": {"notes": ["The remaining notes are on the crystal's structure and ground state.", "Spin–orbit coupling takes the ground state's density of states at the Fermi level from 0.45 to 0.65 per eV per atom. So large a change may come from a sharp peak, and is then unreliable."]}, "run_times": {"this_property": ["Our DFT code, r²SCAN single point with Bader charges (6 atoms, 1,024 k-points, spin-polarised): 67 s on 4 vCPUs (AMD EPYC)."]}}